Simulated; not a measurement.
{"formula": "Sc2TiNi9", "space_group": "P4/mmm", "property": "plasma frequency and Fermi velocity", "method": {"name": "r²SCAN", "program": "The DFT code and BoltzTraP2 26.3.1", "known_error": "In our tests on 28 metals, its plasma frequencies missed the measured ones by 13% in the median and were mostly too high, most of all in the magnets Fe and FeSn, at 1.7 and 2.6 times the measured."}, "notes": ["BoltzTraP2 interpolated the bands from 6084 irreducible k-points. The sums over the Fermi surface are at 300 K, without spin–orbit coupling. The plasma frequency is Drude's, unscreened. All electrons are taken to have one mean free path λ, which isn't calculated. Correlations that make electrons heavier are left out.", "These are the figures of the magnetic order that is given, and can change much with that order."], "caution": "The crystal's structure or ground state is in some doubt; see the notes after the results.", "structure": {"cell": {"a": 3.64, "c": 10.89}, "sites": [["Sc", "2g", 0, 0, 0.3312], ["Ti", "1a", 0, 0, 0], ["Ni", "1c", 0.5, 0.5, 0], ["Ni", "2e", 0, 0.5, 0.5], ["Ni", "2h", 0.5, 0.5, 0.329], ["Ni", "4i", 0, 0.5, 0.1581]], "relaxed_in": "r²SCAN", "starting_structure": "a calculated one from the Alexandria database"}, "values": {"plasma_frequency_eV": 3.32, "rms_fermi_velocity_1e5_m_per_s": 2.65, "resistivity_times_mean_free_path_1e-16_ohm_m2": 16.7, "lowest_plasma_frequency_eV": 3.24, "highest_plasma_frequency_eV": 3.36, "resistivity_times_mean_free_path_along_best_axis_1e-16_ohm_m2": 15.7, "resistivity_times_mean_free_path_along_worst_axis_1e-16_ohm_m2": 18.9, "spin_polarisation_of_current_percent": -1}, "ground_state": {"method": "r²SCAN", "program": "dft", "energy_above_hull_meV_per_atom": 24, "magnetic_order": "ferromagnetic", "kind_of_order_is_decided_in_this_method": false}, "notes_on_the_results": {"notes": ["The plasma frequency is 3.36 eV in the ab plane and 3.24 along c, with a root mean square of 3.32.", "The resistivity times λ is 15.7 × 10⁻¹⁶ Ω m² in the ab plane and 18.9 along c, with a harmonic mean of 16.7.", "The mean plasma frequency is 2.33 eV for the majority spin and 2.36 eV for the minority spin, which add in squares. In these sums the two spins have 0.06 and 0.66 states per eV and atom, with root-mean-square velocities of 6.45 and 1.97 × 10⁵ m/s. With one relaxation time, the current's spin polarisation is 1%, in favour of the minority spin.", "The remaining notes are on the crystal's structure and ground state.", "The magnetic order is undecided, since the lowest states are too close to rank with confidence. DFT often gives a metal weak moments that the real one lacks, so this one's may not be real."]}, "run_times": {"this_property": ["r²SCAN single point with band energies, 32 runs (12 atoms, 784 k-points, spin-polarised): from 21 s (bands at 60 k-points) to 46 s (bands at 320 k-points) on 16 vCPUs (AMD EPYC), summing to 17 min.", "BoltzTraP2, band interpolation and Boltzmann transport, 5 runs (12 atoms, 19 bands): from 10 s (60 irreducible k-points) to 63 s (2,223 irreducible k-points) on 4 vCPUs (AMD EPYC), summing to 1.9 min.", "BoltzTraP2, band interpolation and Boltzmann transport (12 atoms, 19 bands, 6,084 irreducible k-points): 3.7 min on 32 vCPUs (AMD EPYC).", "Together these used 6.5 vCPU-hours."]}}